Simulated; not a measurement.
{"subject": "A step of wet etching: the Si–C bond of Si(OSiH₃)(OH)₂–CH₃, attacked in water by F⁻, with 3 further water molecules", "context": "The cluster is a free molecule that stands for one site of a low-k organosilicate, with no lattice to hold it. The etchant is met in ammonium fluoride and buffered HF. Clusters and etchants are crossed systematically, so this needn't be a workable etch, and one step's rate isn't a film's etch rate.", "cluster_smiles": "O[Si:1](O)(O[SiH3])[CH3:2]", "etchant_smiles": "[F-:3]", "numbered_atoms": "1 is the centre, 2 leaves it, and 3 or an atom like it attacks. Protons on N, O, S and halogens are free to move, so the names are of the starting forms.", "total_charge": -1, "method": {"search": "A learned potential (OrbMol-v2), with a correction for the solvent that we fitted to DFT, searched at random for the complexes, intermediates and saddles, with protons passing directly or by way of the other molecules. It kept only paths on which the named etchant breaks the named bond, though a water may bind the centre too, and which leave the cluster's other bonds whole. So an attack by another of the molecules, on another bond or on a capping group may be faster. Most of that search ran on a quicker network that we taught to copy the potential, which then refined the lowest. All structures are closed shells, so no path by way of radicals, or of the solid's own electrons and holes, was searched.", "structures_and_vibrations": "B3LYP-D4 in PySCF, in a C-PCM continuum of water with SMD's radii (but at least 2 Å for metals), then converged the lowest candidates, followed each saddle downhill to both its ends by relaxations in short steps, and gave the vibrations, by differences of its forces. Its basis is def2-SVP on H to F, and def2-TZVP on heavier atoms without the main groups' f functions, with diffuse functions on N, chalcogens and halogens. Every structure, vibration and energy here is from DFT or beyond. ", "energies": "Final energies are single points by PySCF, in the def2-TZVPD basis with density fitting, in SMD's continuum of water at 25 °C, with SMD18's radii for Br and I and at least 2 Å for each metal. Elements past Kr have def2's scalar-relativistic core potentials, and there is no other relativity, no spin–orbit coupling and no counterpoise correction. The second continuum is C-PCM, with 1.2 times the van der Waals radii (1.32 Å for H, and at least 2.4 Å for metals) and no surface tensions. The values in a vacuum are on the same structures. There most ions with two or more negative charges don't bind their last electrons, which only the basis holds in. CCSD(T) is a composite estimate of its basis limit in a vacuum, with ωB97M-V's solvation energy added: Hartree–Fock in quadruple zeta, MP2's correlation extrapolated from triple and quadruple zeta (both by PySCF), and Psi4's DLPNO-CCSD(T) less its local MP2 in triple zeta, with its normal cut-offs, but for a tight one on pairs and looser ones on triples. The bases are jun-cc-pV(n+d)Z for H, B to F and Al to Cl, cc-pwCVnZ for the d block, and aug-cc-pwCVnZ less its highest diffuse shell for the heavier p block, with core potentials from Cu on. The d block's outer cores and the heavier p block's d shells are correlated, and other cores are frozen. On 14 small reactions of ours, the local approximation was 0.014 eV (0.6% of their mean size) from canonical CCSD(T) on average, and at most 0.04 eV (3%), and bound every complex a little too weakly.", "charges_and_bond_orders": "Charges, Wiberg's bond orders (both in intrinsic atomic orbitals) and frontier levels are ωB97M-V's in SMD. Atoms are numbered by their lines in that point's own structure, and angles are in degrees.", "free_energies": "A free energy adds to each method's energy the zero-point and thermal terms of a rigid rotor and harmonic oscillator, with Grimme's free-rotor entropy for soft modes, at 1 mol/L. Each state is the lowest arrangement that was found for it, with no symmetry number or entropy of conformers, so values are for one bond. Changes of conformer and of hydrogen bonds, the moves of protons away from an intermediate's centre or within the reactants' and products' complexes, and a metal's uptake of water are all taken to be fast.", "barriers_and_rates": "The barrier is the largest rise in free energy along the path, from the separate reactants, their complex, or any intermediate that is reached before that rise's top. B3LYP-D4, with estimated thermal terms, judges which minima off the path are so reached. But where such a minimum seemed deep enough to raise the barrier, and its way in lay within about 30 kJ/mol of that top, ωB97M-V at 25 °C settles it for all methods. Every method's barrier is along the path that is lowest by ωB97M-V, which needn't be its own lowest. Rates are Eyring's, with no tunnelling or recrossing. The continuum is that of pure water at 25 °C at every temperature, which is a rough stand-in for a hot or concentrated bath, and its own entropy is counted in the energy. Bringing molecules together costs a gas's entropy here, so a barrier from the separate reactants probably grows too fast with temperature, by roughly 15 kJ/mol in 100 K, and these rates give no reliable activation energy."}, "known_errors": "These calculations missed their check against measurements, in every method. On 31 measured rates of molecules in water, ωB97M-V's barriers are 13 kJ/mol (17%) off on average, which is over a hundredfold in rate. It orders 49 of 53 clearly different pairs of molecules' rates rightly, but its differences are about as far off as the measured ones are large. Against 19 etch rates of Si, Ge and their compounds, each taken as one site's barrier, it's 27 kJ/mol (30%) off, and orders only 16 of 21 clear pairs rightly, so it doesn't predict selectivities. Its 22 activation energies are 30 kJ/mol (51%) too low on average. No molecule tested an oxidation, fluoride's attack on Si, or any bond of Si or Ge but Si–O, and nothing tested HfO₂, ZrO₂, a low-k film or any III–V compound but AlN. In our own tests, three new searches in place of the one, with an earlier and less thorough way of following them up, moved 102 barriers by 4 kJ/mol (6%) on average, 13 of them by over 10, and by at most 26. Converging and vibrating the structures again in a triple-zeta basis on every atom moved 21 smaller cases' barriers by 1.2 kJ/mol (1.4%) on average, and by at most 4. The forces leave out the grid's response. Adding it, on a finer grid, moved 34 structures' free energies by 0.3 kJ/mol on average (0.4% of a typical barrier), and by at most 3.", "separate_reactants": {"about": "The zero of every level is the cluster alone at 1 mol/L, and the etchant together with its waters at 1 mol/L, each in the continuum.", "cluster": {"centre": "Si2", "centre's_charge": 1.86, "centre's_neighbours": [{"atoms": "Si2–C1", "group": "CH₃, which leaves", "length_ang": 1.839, "bond_order": 0.8, "charge": -0.94}, {"atoms": "Si2–O3", "group": "OH", "length_ang": 1.648, "bond_order": 0.75, "charge": -0.91, "hydrogen_bonds_accepted": 0, "angle_from_the_leaving_atom": 107}, {"atoms": "Si2–O4", "group": "OH", "length_ang": 1.653, "bond_order": 0.74, "charge": -0.92, "hydrogen_bonds_accepted": 0, "angle_from_the_leaving_atom": 114}, {"atoms": "Si2–O5", "group": "O(Si)", "length_ang": 1.635, "bond_order": 0.72, "charge": -1.02, "hydrogen_bonds_accepted": 0, "angle_from_the_leaving_atom": 112}], "highest_filled_eV": -10.98, "lowest_empty_eV": 0.73}, "etchant_with_its_waters": {"molecules": "F⁻ + 3 H₂O", "highest_filled_eV": -11.043, "imaginary_modes_counted_as_real_per_cm": ["44i"]}}, "mechanism": "associative: the centre takes a new group, and the bond breaks afterwards", "lowest_path_found": [{"point": "the reactants' complex", "molecules": "Si₂CH₈O₃ + F⁻ + 3 H₂O", "free_energy_at_25_C_kJ_per_mol": {"ωB97M-V": 20.1, "PBE0-D3(BJ)": 15.4, "r²SCAN-D4": 10.0, "LC-ωPBE-D3(BJ)": 24.7, "CCSD(T)": 25.0, "ωB97M-V in C-PCM": 15.9}, "energy_without_thermal_terms_by_ωB97M-V_kJ_per_mol": -60.6, "centre": "Si2", "centre's_charge": 1.81, "centre's_neighbours": [{"atoms": "Si2–C6", "group": "CH₃, which leaves", "length_ang": 1.843, "bond_order": 0.81, "charge": -0.93}, {"atoms": "Si2–O1", "group": "OH", "length_ang": 1.641, "bond_order": 0.78, "charge": -0.94, "hydrogen_bonds_accepted": 0, "angle_from_the_leaving_atom": 110}, {"atoms": "Si2–O3", "group": "OH", "length_ang": 1.636, "bond_order": 0.79, "charge": -0.95, "hydrogen_bonds_accepted": 0, "angle_from_the_leaving_atom": 110}, {"atoms": "Si2–O4", "group": "O(Si)", "length_ang": 1.666, "bond_order": 0.66, "charge": -1.02, "hydrogen_bonds_accepted": 1, "angle_from_the_leaving_atom": 110}]}, {"point": "saddle 1", "what": "Between the two ends of its descents, Si2–F7 forms.", "unstable_mode_per_cm": "148i", "that_mode_mostly_changes": ["Si2–F7"], "free_energy_at_25_C_kJ_per_mol": {"ωB97M-V": 57.0, "PBE0-D3(BJ)": 62.7, "r²SCAN-D4": 54.1, "LC-ωPBE-D3(BJ)": 66.5, "CCSD(T)": 63.6, "ωB97M-V in C-PCM": 54.9}, "energy_without_thermal_terms_by_ωB97M-V_kJ_per_mol": -22.9, "centre": "Si2", "centre's_charge": 1.81, "centre's_neighbours": [{"atoms": "Si2–C6", "group": "CH₃, which leaves", "length_ang": 1.855, "bond_order": 0.8, "charge": -0.92}, {"atoms": "Si2–O1", "group": "OH", "length_ang": 1.673, "bond_order": 0.7, "charge": -0.89, "hydrogen_bonds_accepted": 1, "angle_from_the_leaving_atom": 118}, {"atoms": "Si2–O3", "group": "OH", "length_ang": 1.673, "bond_order": 0.7, "charge": -0.88, "hydrogen_bonds_accepted": 1, "angle_from_the_leaving_atom": 117}, {"atoms": "Si2–O4", "group": "O(Si)", "length_ang": 1.677, "bond_order": 0.65, "charge": -1.03, "hydrogen_bonds_accepted": 0, "angle_from_the_leaving_atom": 105}, {"atoms": "Si2–F7", "group": "F", "length_ang": 2.282, "bond_order": 0.19, "charge": -0.74, "hydrogen_bonds_accepted": 1, "angle_from_the_leaving_atom": 84}]}, {"point": "intermediate 1", "what": "an adduct", "molecules": "Si₂CH₈O₃F⁻ + 3 H₂O", "free_energy_at_25_C_kJ_per_mol": {"ωB97M-V": 42.3, "PBE0-D3(BJ)": 48.0, "r²SCAN-D4": 39.0, "LC-ωPBE-D3(BJ)": 52.8, "CCSD(T)": 44.2, "ωB97M-V in C-PCM": 38.9}, "energy_without_thermal_terms_by_ωB97M-V_kJ_per_mol": -39.4, "centre": "Si2", "centre's_charge": 1.8, "centre's_neighbours": [{"atoms": "Si2–C6", "group": "CH₃, which leaves", "length_ang": 1.876, "bond_order": 0.77, "charge": -0.92}, {"atoms": "Si2–O1", "group": "OH", "length_ang": 1.706, "bond_order": 0.66, "charge": -0.87, "hydrogen_bonds_accepted": 1, "angle_from_the_leaving_atom": 119}, {"atoms": "Si2–O3", "group": "OH", "length_ang": 1.702, "bond_order": 0.67, "charge": -0.89, "hydrogen_bonds_accepted": 1, "angle_from_the_leaving_atom": 120}, {"atoms": "Si2–O4", "group": "O(Si)", "length_ang": 1.762, "bond_order": 0.54, "charge": -1.05, "hydrogen_bonds_accepted": 0, "angle_from_the_leaving_atom": 97}, {"atoms": "Si2–F7", "group": "F", "length_ang": 1.801, "bond_order": 0.42, "charge": -0.65, "hydrogen_bonds_accepted": 1, "angle_from_the_leaving_atom": 90}]}, {"point": "saddle 2", "what": "Between the two ends of its descents, Si2–C6 breaks and H11 moves from O1 to C6.", "unstable_mode_per_cm": "1152i", "that_mode_mostly_changes": ["C6–H11", "O1–H11"], "free_energy_at_25_C_kJ_per_mol": {"ωB97M-V": 164.2, "PBE0-D3(BJ)": 163.1, "r²SCAN-D4": 151.3, "LC-ωPBE-D3(BJ)": 179.7, "CCSD(T)": 166.1, "ωB97M-V in C-PCM": 158.4}, "energy_without_thermal_terms_by_ωB97M-V_kJ_per_mol": 102.2, "centre": "Si2", "centre's_charge": 1.92, "centre's_neighbours": [{"atoms": "Si2–C6", "group": "CH₃, which leaves", "length_ang": 2.526, "bond_order": 0.21, "charge": -1.0}, {"atoms": "Si2–O1", "group": "OH", "length_ang": 1.64, "bond_order": 0.76, "charge": -0.97, "hydrogen_bonds_accepted": 1, "angle_from_the_leaving_atom": 75}, {"atoms": "Si2–O3", "group": "OH", "length_ang": 1.659, "bond_order": 0.71, "charge": -0.88, "hydrogen_bonds_accepted": 1, "angle_from_the_leaving_atom": 85}, {"atoms": "Si2–O4", "group": "O(Si)", "length_ang": 1.637, "bond_order": 0.71, "charge": -1.01, "hydrogen_bonds_accepted": 0, "angle_from_the_leaving_atom": 89}, {"atoms": "Si2–F7", "group": "F", "length_ang": 1.663, "bond_order": 0.55, "charge": -0.6, "hydrogen_bonds_accepted": 1, "angle_from_the_leaving_atom": 173}], "other_changing_bonds": [{"atoms": "O1–H11", "length_ang": 1.116, "bond_order": 0.51}, {"atoms": "C6–H11", "length_ang": 1.579, "bond_order": 0.28}]}, {"point": "the products' complex", "molecules": "Si₂H₄O₃F⁻ + CH₄ + 3 H₂O", "free_energy_at_25_C_kJ_per_mol": {"ωB97M-V": -63.4, "PBE0-D3(BJ)": -60.0, "r²SCAN-D4": -73.8, "LC-ωPBE-D3(BJ)": -53.8, "CCSD(T)": -66.0, "ωB97M-V in C-PCM": -67.6}, "energy_without_thermal_terms_by_ωB97M-V_kJ_per_mol": -124.4, "centre": "Si2", "centre's_charge": 1.92, "centre's_neighbours": [{"atoms": "Si2–C6", "group": "CH₄, which leaves", "length_ang": 3.933, "bond_order": 0, "charge": -0.67}, {"atoms": "Si2–O1", "group": "O", "length_ang": 1.575, "bond_order": 0.99, "charge": -1.09, "hydrogen_bonds_accepted": 2}, {"atoms": "Si2–O3", "group": "OH", "length_ang": 1.637, "bond_order": 0.75, "charge": -0.95, "hydrogen_bonds_accepted": 0}, {"atoms": "Si2–O4", "group": "O(Si)", "length_ang": 1.643, "bond_order": 0.68, "charge": -1.03, "hydrogen_bonds_accepted": 0}, {"atoms": "Si2–F7", "group": "F", "length_ang": 1.635, "bond_order": 0.58, "charge": -0.61, "hydrogen_bonds_accepted": 0}]}], "barrier": {"at_25_C_kJ_per_mol": {"ωB97M-V": 164.2, "PBE0-D3(BJ)": 163.1, "r²SCAN-D4": 151.3, "LC-ωPBE-D3(BJ)": 179.7, "CCSD(T)": 166.1, "ωB97M-V in C-PCM": 158.4}, "range_over_the_methods_kJ_per_mol": 28.4, "that_range_as_percent_of_ωB97M-V's_barrier": 17, "by_ωB97M-V_it_runs": "from the separate reactants to saddle 2", "its_parts_by_ωB97M-V_kJ_per_mol": {"energy_in_a_vacuum": 12.9, "the_continuum": 89.3, "zero_point_energy": 2.4, "thermal_enthalpy": -3.8, "minus_T_times_entropy": 63.4}, "the_same_rise_by_the_structures'_B3LYP-D4_kJ_per_mol": 191.6}, "rates": [{"celsius": 25, "barrier_by_ωB97M-V_kJ_per_mol": 164.2, "log10_of_the_rate_per_second_with_1_mol_per_L_of_etchant": {"ωB97M-V": -16.0, "PBE0-D3(BJ)": -15.8, "r²SCAN-D4": -13.7, "LC-ωPBE-D3(BJ)": -18.7, "CCSD(T)": -16.3, "ωB97M-V in C-PCM": -15.0}, "log10_of_the_dilute_rate_constant_from_the_separate_reactants_by_ωB97M-V_L_per_mol_s": -16.0}, {"celsius": 80, "barrier_by_ωB97M-V_kJ_per_mol": 175.4, "log10_of_the_rate_per_second_with_1_mol_per_L_of_etchant": {"ωB97M-V": -13.1, "PBE0-D3(BJ)": -12.9, "r²SCAN-D4": -11.2, "LC-ωPBE-D3(BJ)": -15.4, "CCSD(T)": -13.4, "ωB97M-V in C-PCM": -12.2}}], "net_reaction": {"about": "That bond's reaction with the neutral reagent, between separate molecules in the continuum with no explicit water, each at 1 mol/L but for water, which is pure. Against eight measured equilibria, ωB97M-V's net reactions are 28 kJ/mol (109%) too favourable for the four in which HF replaces a borate's OH, and 6 (47%) off on average for the rest. Against the NBS tables (Wagman et al., J. Phys. Chem. Ref. Data 11, Suppl. 2, 1982), ωB97M-V in SMD hydrates a lone HF 14 kJ/mol (43%) too weakly, and a water 4 kJ/mol (16%) too strongly, which by itself makes the side with HF too high.", "smiles": "C[Si](O)(O)O[SiH3] + F >> C + O[Si](O)(F)O[SiH3]", "free_energy_at_25_C_kJ_per_mol": {"ωB97M-V": -132.0, "PBE0-D3(BJ)": -125.2, "r²SCAN-D4": -138.4, "LC-ωPBE-D3(BJ)": -126.3, "CCSD(T)": -134.4, "ωB97M-V in C-PCM": -138.0}, "energy_without_thermal_terms_by_ωB97M-V_kJ_per_mol": -128.7}, "other_saddles_or_held_points": {"about": "These are the structures' own B3LYP-D4 energies, with no thermal terms, above the reactants' complex. None is on the paths above.", "list": [{"between": ["the products' complex", "an intermediate with the bond broken and nothing in its place"], "is_a_saddle": true, "energy_kJ_per_mol": 157.4, "changing_bonds_ang": ["Si–F 3.25", "F–H 1.03", "O–H 1.37"]}, {"between": ["the reactants' complex", "an intermediate with the bond broken and nothing in its place"], "is_a_saddle": true, "energy_kJ_per_mol": 206.3, "changing_bonds_ang": ["Si–C 2.07", "C–H 1.26", "F–H 1.37"]}, {"between": ["the reactants' complex", "an intermediate with the bond broken and nothing in its place"], "is_a_saddle": true, "energy_kJ_per_mol": 207.2, "changing_bonds_ang": ["Si–C 2.11", "C–H 1.22", "F–H 1.44"]}]}, "starts_in_the_search": 7657, "series": ["Si–CH₃, with OH or OSiH₃ on the centre, in which what changes is the number of OSiH₃ groups on the centre", "Si(OSiH₃)(OH)₂–CH₃ with each etchant"], "structures_ang": {"the separate cluster": ["C -0.397 -0.706 -1.971", "Si 0.187 -0.639 -0.228", "O 1.637 -1.423 -0.179", "O -0.876 -1.294 0.856", "O 0.368 0.902 0.288", "Si 0.000 2.008 1.450", "H -0.552 -1.749 -2.290", "H -1.351 -0.166 -2.078", "H 0.341 -0.245 -2.646", "H 2.095 -1.509 0.671", "H -1.137 -2.221 0.750", "H 0.542 1.575 2.761", "H 0.614 3.298 1.059", "H -1.471 2.168 1.558"], "the reactants' complex": ["O 1.772 -0.734 -1.182", "Si 0.899 0.642 -0.988", "O 1.244 1.392 0.424", "O -0.707 0.197 -0.978", "Si -2.202 0.893 -0.904", "C 1.221 1.783 -2.399", "F 1.288 -0.066 2.504", "O -1.218 -0.682 2.746", "O -1.108 -2.335 0.538", "O 1.679 -2.238 1.075", "H 1.816 -1.348 -0.399", "H 1.263 0.843 1.272", "H -3.196 -0.119 -1.329", "H -2.265 2.071 -1.803", "H -2.498 1.322 0.486", "H 2.279 2.091 -2.422", "H 0.982 1.293 -3.356", "H 0.601 2.690 -2.315", "H -1.732 0.112 2.534", "H -0.261 -0.395 2.691", "H -1.243 -1.782 1.347", "H -0.962 -1.671 -0.160", "H 0.744 -2.497 0.926", "H 1.601 -1.461 1.693"], "saddle 1": ["O -0.010 1.406 0.171", "Si -1.060 0.159 -0.204", "O -0.695 -1.352 0.417", "O -0.530 -0.127 -1.769", "Si 0.650 0.332 -2.803", "C -2.858 0.578 -0.391", "F -1.480 0.455 2.019", "O 2.517 0.378 1.044", "O 0.775 0.144 3.365", "O 1.908 -2.205 0.145", "H -0.209 1.739 1.062", "H -0.922 -1.371 1.362", "H 0.477 -0.426 -4.067", "H 0.568 1.785 -3.104", "H 2.000 0.042 -2.256", "H -3.058 1.597 -0.027", "H -3.165 0.520 -1.446", "H -3.485 -0.112 0.194", "H 2.437 -0.546 0.715", "H 1.748 0.827 0.636", "H 1.442 0.204 2.650", "H -0.091 0.261 2.893", "H 2.093 -2.315 -0.799", "H 0.950 -1.971 0.192"], "intermediate 1": ["O 0.197 1.164 0.289", "Si -0.167 -0.394 0.880", "O -0.968 -1.517 -0.119", "O 1.389 -0.980 0.296", "Si 2.896 -0.377 0.259", "C 0.102 -0.770 2.698", "F -1.812 0.230 1.267", "O 0.444 1.391 -2.430", "O -3.362 1.306 -0.713", "O -1.819 -0.263 -2.501", "H 0.445 1.323 -1.443", "H -2.871 0.962 0.063", "H 3.124 0.508 -0.918", "H 3.223 0.411 1.481", "H 3.869 -1.499 0.167", "H 1.106 -1.161 2.915", "H -0.638 -1.511 3.042", "H -0.057 0.138 3.303", "H -0.326 -2.117 -0.526", "H 1.274 0.976 -2.708", "H -0.500 1.809 0.477", "H -2.925 0.843 -1.460", "H -1.029 0.311 -2.621", "H -1.594 -0.782 -1.697"], "saddle 2": ["O -0.211 0.551 -1.105", "Si 0.592 -0.185 0.121", "O -0.171 -0.630 1.525", "O 2.205 0.062 0.259", "Si 3.352 1.236 0.334", "C 0.191 2.177 0.922", "F 0.666 -1.733 -0.481", "O -2.552 -0.359 -2.105", "O -2.322 -2.488 1.385", "O -1.798 -2.915 -1.370", "H -0.170 1.432 -0.423", "H -0.411 0.109 2.103", "H 3.435 1.804 1.700", "H 3.070 2.320 -0.637", "H 4.649 0.603 -0.006", "H -0.821 2.402 1.308", "H 0.830 2.011 1.809", "H 0.574 3.097 0.442", "H -2.551 -0.182 -3.058", "H -1.697 0.021 -1.770", "H -1.591 -1.847 1.510", "H -2.251 -2.719 0.433", "H -0.865 -2.709 -1.184", "H -2.150 -2.058 -1.711"], "the products' complex": ["O -0.979 0.931 0.995", "Si -1.224 -0.619 1.131", "O -0.052 -1.482 1.881", "O -1.588 -1.372 -0.282", "Si -1.831 -1.206 -1.894", "C 1.820 -0.646 -1.359", "F -2.542 -0.941 2.042", "O 1.317 2.062 1.476", "O -2.458 2.417 -0.619", "O 2.404 -0.348 2.072", "H 0.406 1.655 1.307", "H 2.119 0.581 1.865", "H -1.261 0.068 -2.394", "H -3.287 -1.230 -2.183", "H -1.183 -2.342 -2.593", "H 1.412 -1.590 -0.971", "H 1.254 0.195 -0.937", "H 1.738 -0.634 -2.455", "H 2.877 -0.558 -1.067", "H 1.206 2.630 2.253", "H -1.892 1.844 -0.021", "H -2.085 2.289 -1.504", "H 2.969 -0.608 1.328", "H 0.860 -1.094 1.931"]}, "run_times": ["search by a learned potential (OrbMol-v2) plus a model of solvation (24 atoms): 876 s on 32 vCPUs (AMD EPYC).", "convergence of saddles, with the descents to their ends, by B3LYP-D4 in C-PCM water, in PySCF, 6 runs (24 atoms): 438 to 1,327 s each on 8 vCPUs (AMD EPYC).", "relaxation of the lowest candidates by B3LYP-D4 in C-PCM water, in PySCF, 4 runs (24 atoms): 41 to 360 s each on 8 vCPUs (AMD EPYC).", "vibrations by B3LYP-D4 in C-PCM water, in PySCF, 5 runs (24 atoms): 475 to 1,146 s each on 16 vCPUs (AMD EPYC, Intel Xeon).", "search by a learned potential (OrbMol-v2) plus a model of solvation, 3 runs (10 to 14 atoms): 97 to 170 s each on 16 vCPUs (AMD EPYC, Intel Xeon).", "relaxation of the lowest candidates by B3LYP-D4 in C-PCM water, in PySCF, 5 runs (2 to 14 atoms): 12 to 236 s each on 4 vCPUs (AMD EPYC, Intel Xeon).", "vibrations by B3LYP-D4 in C-PCM water, in PySCF, 5 runs (2 to 14 atoms): 7 to 393 s each on 4 vCPUs (AMD EPYC, Intel Xeon).", "search by a learned potential (OrbMol-v2) plus a model of solvation, 2 runs (2 to 5 atoms): 11 to 12 s each on 4 vCPUs (AMD EPYC).", "def2-TZVPD single points in PySCF, in four functionals in SMD water, and in ωB97M-V also in C-PCM and a vacuum, 10 runs (2 to 24 atoms): 11 to 686 s each on 4 vCPUs (AMD EPYC, Intel Xeon)."]}